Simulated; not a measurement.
{"formula": "Ta3SiN4", "space_group": "Pm-3m", "property": "core-level shift in X-ray photoemission", "of": {"line": "N 1s", "reference": "TiN, in space group 225"}, "method": {"name": "r²SCAN without spin–orbit coupling, with a core electron lifted to the Fermi level on one atom in a supercell of 32 atoms, and the valence electrons relaxed (ΔSCF). Our own script subtracts the reference crystal's result", "program": "VASP 6.6.1", "known_error": "In our tests on 43 lines of metals it missed the measured shifts by 0.3 eV on average, and Pd's and Pt's in intermetallics were about 0.6 too high."}, "notes": ["The sites of N are numbered as the structure lists them, and a value without a site is the mean over its atoms.", "A positive shift is a higher binding energy than the reference's. The initial-state part is from the level's depth in the ground state, and the screening part is positive where the hole is screened less well than in the reference. Satellites, vibrations and surfaces are left out.", "The level's depth is from the crystal's own cell, and the screening part from two runs of the supercell with the same settings, with the hole and without. There the hole's atom is a species of its own, and the others may have softer PAW files.", "The reference was calculated at its measured structure."], "structure": {"cell": {"a": 4.391}, "sites": [["Ta", "3c", 0, 0.5, 0.5], ["Si", "1a", 0, 0, 0], ["N", "1b", 0.5, 0.5, 0.5], ["N", "3d", 0.5, 0, 0]], "relaxed_in": "r²SCAN", "starting_structure": "an ordered model of a disordered alloy, made by putting other elements into a structure from the Materials Project or the Crystallography Open Database and relaxing it with the learned potential PET-OMat"}, "values": {"binding_energy_from_the_fermi_level_eV": 398.37, "binding_energy_shift_eV": 1.2, "initial_state_part_eV": 1.18, "screening_part_eV": 0.03, "binding_energy_from_the_fermi_level_by_site_eV": {"N1": 398.74, "N2": 398.25}, "binding_energy_shift_by_site_eV": {"N1": 1.57, "N2": 1.08}, "initial_state_part_by_site_eV": {"N1": 1.38, "N2": 1.11}, "screening_part_by_site_eV": {"N1": 0.19, "N2": -0.03}, "counted_from": "the Fermi level", "reference_counted_from": "the Fermi level"}, "ground_state": {"method": "r²SCAN", "program": "our DFT code", "energy_above_hull_meV_per_atom": 782, "magnetic_order": "none"}, "notes_on_the_results": {"notes": ["The supercell has few carriers with which to screen the hole at N1, and its Fermi level rises by 0.2 eV, so the energy may be too high by up to that much."]}, "run_times": {"this_property": ["VASP, r²SCAN ground state with its core levels, 2 runs: 31 s (8 atoms, 11×11×11 k-mesh) and 46 s (2 atoms, 22×22×22 k-mesh) on 16 vCPUs (AMD EPYC).", "VASP, r²SCAN ΔSCF core-level binding energy from a ground state and a core-hole run, 3 runs (4×4×4 k-mesh): from 2.1 min (32 atoms) to 6.1 min (54 atoms) on 16 vCPUs (AMD EPYC), summing to 11 min.", "Together these used 3.2 vCPU-hours.", "Its runs, timed or not, include those on its reference."]}}